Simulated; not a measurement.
{"formula": "Y2Ti2O7", "space_group": "Fd-3m", "property": "the elastic constants, and the bulk, shear and Young's moduli, in a hybrid", "method": {"name": "small strains in a hybrid, starting from the crystal as relaxed in r²SCANh", "program": "dft", "run_in": "r²SCANh", "as_run": ["The DFT code strained the relaxed crystal in r²SCANh. Its stresses are corrected for a coarse k-mesh by runs of r²SCAN."], "in_general": "The crystal is strained slightly along each independent direction, in the hybrid that relaxed it and its own magnetic order. Each cell's atoms are relaxed on a coarse k-mesh, and r²SCAN's change of stress on a fine one corrects for that, except in a magnetic or correlated insulator, or where a strain nearly closes r²SCAN's gap. The moduli are Hill's means at 0 K. The DFT code relaxes the crystal and each strained cell's atoms, and gives the stresses. Our own scripts combine them and fit the constants."}, "notes": ["The DFT code strained the relaxed crystal in r²SCANh. Its stresses are corrected for a coarse k-mesh by runs of r²SCAN."], "values": {"bulk_modulus_in_GPa": 210, "shear_modulus_in_GPa": 115, "Young's_modulus_in_GPa": 291}, "structure": {"origin_choice": 2, "cell": {"a": 10.07}, "sites": [["Y", "16c", 0, 0, 0], ["Ti", "16d", 0.5, 0.5, 0.5], ["O", "8a", 0.125, 0.125, 0.125], ["O", "48f", 0.4206, 0.125, 0.125]], "relaxed_in": "r²SCANh", "starting_structure": "a measured one from the Crystallography Open Database"}, "notes_on_the_results": {"notes": ["Elastic constants in GPa (atoms relaxed under strains of about 1%): C₁₁ = 374, C₁₂ = 128, C₄₄ = 109.", "A polycrystal, by Hill's mean: bulk modulus 210 GPa, shear modulus 115 GPa, Young's modulus 291 GPa, Poisson's ratio 0.27.", "Held at the hybrid's lattice and not its own, and with its atoms relaxed, r²SCAN gives a bulk modulus of 210 GPa and a shear modulus of 113 GPa."]}, "run_times": {"this_calculation": ["r²SCAN relaxation in a fixed cell for the elastic constants (22 atoms, 4×4×4 k-mesh, 3 steps): 17 s on 4 vCPUs (AMD EPYC).", "r²SCAN relaxation in a fixed cell for the elastic constants, 2 runs (22 atoms, 4×4×4 k-mesh, 5 steps): 21 to 38 s each on 16 vCPUs (AMD EPYC).", "r²SCANh relaxation in a fixed cell for the elastic constants, 2 runs (22 atoms, 16 k-points, 3 steps): 59 to 85 s each on 16 vCPUs.", "r²SCAN single point for the elastic constants, 4 runs (22 atoms): from 12 s (16 k-points) to 21 s (4×4×4 k-mesh) on 4 vCPUs (Intel Xeon), summing to 65 s.", "Together these used 60 vCPU-minutes."]}}